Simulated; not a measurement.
{"formula": "PtF4", "space_group": "P2/c", "property": "refractive index and optical absorption", "method": {"name": "r²SCAN+rVV10 by independent particles, moved to HSE06's gap, without excitons, local fields, phonons or spin–orbit coupling", "program": "dft", "known_error": "In our tests on 54 crystals with direct gaps over 1.2 eV, it missed the refractive index measured below the gap by 3% on average, while Abbe numbers were about a quarter too high, and absorption near the edge was often only half the measured."}, "notes": ["Local fields would lower the index and the absorption most for light polarised perpendicular to its chains. If p, d or f levels of Pt form a band edge, spin–orbit coupling mixes them, which can brighten a weak or forbidden transition, though not one that parity forbids.", "If this gap lies between the filled and the empty d levels of Pt, excitations within that shell can absorb light far below it.", "The onsets share the error of HSE06's gap. We have no test on such crystals, and in our tests on nine compounds of Pd, Pt or Ir without moments, none an oxide, fluoride or chloride, HSE06 missed the measured gap by 0.3 eV on average, either way.", "Coordinates of k are in the reciprocal axes of the conventional cell.", "The remaining notes are on the crystal's structure and ground state.", "In our tests on compounds of Rh, Ir, Pd, Pt or Au with oxygen or a halogen, the gap in r²SCAN+rVV10 was typically 30 to 50% narrower than HSE06's, which may itself be too wide."], "values": {"refractive_index_at_long_wavelengths": 1.78, "electronic_permittivity": 3.17, "refractive_index_at_589_nm": 1.82, "refractive_index_at_589_nm_by_polarisation": {"at 3° from a": 1.74, "along b": 1.8, "nearly perpendicular to the ab plane": 1.9}, "birefringence_at_long_wavelengths": 0.148, "birefringence_at_589_nm": 0.159, "abbe_number": 29, "onset_of_direct_absorption_at_1_per_μm_eV": 3.79, "onset_above_band_gap_eV": 0.21, "onset_of_direct_absorption_at_10_per_μm_eV": 4.34, "direct_absorption_at_589_nm_per_μm": 0, "efficiency_of_an_ideal_solar_cell_0.5_μm_thick_by_direct_absorption_percent": 0.3}, "structure": {"cell": {"a": 4.831, "b": 5.434, "c": 5.453, "beta": 111.54}, "sites": [["Pt", "2e", 0, 0.1338, 0.25], ["F", "4g", 0.2374, 0.1225, 0.0232], ["F", "4g", 0.2411, 0.3633, 0.491]], "relaxed_in": "r²SCAN+rVV10", "starting_structure": "a calculated one from the Open Quantum Materials Database"}, "ground_state": {"method": "r²SCAN+rVV10", "program": "dft", "energy_above_hull_meV_per_atom": 70, "magnetic_order": "none"}, "notes_on_the_results": {"notes": ["Every transition is moved up by 1.70 eV, which makes the least direct gap 3.74 eV, as in HSE06. The band gap in HSE06 is 3.58 eV, and without phonons nothing is absorbed between the two.", "The transition across r²SCAN+rVV10's least direct gap, at the zone-boundary point k = (0.5, 0.5, 0), is forbidden or nearly so: its Kane energy 2|p|²/m is under 0.01 eV. No transition at that point up to 3.0 eV higher has a mean Kane energy of 1 eV.", "The polarisations' onsets lie close together: their spread, from where one reaches 1 per μm to where all do, is 0.07 eV.", "Up to 11 eV, the mean ε₂, smoothed by 0.1 eV, has peaks of 1.0 at 4.4 eV, 0.80 at 5.4 eV, 1.1 at 6.6 eV and 11 at 8.4 eV.", "The remaining notes are on the crystal's structure and ground state.", "The crystal lies 70 meV per atom above another structure of this formula, a measured one (COD 4030430) in space group Fdd2."]}, "run_times": {"this_property": ["HSE06 single point with band energies (10 atoms, 72 k-points, bands at 5 k-points): 13 s on 16 vCPUs (AMD EPYC).", "r²SCAN+rVV10 single point with independent-particle optics (10 atoms, 120 k-points, 60-point k-mesh for the optics, 86 bands, k·p interpolation between the k-points): 20 s on 4 vCPUs (AMD EPYC).", "r²SCAN+rVV10 single point with independent-particle optics (10 atoms, 120 k-points, 1 k-point for the optics, 25 empty bands): 10 s on 4 vCPUs (AMD EPYC).", "Together these used 5.5 vCPU-minutes."]}}